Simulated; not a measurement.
{"material": "amorphous SiO₂/largely crystalline HfO₂ with an oxide layer of Ba, at 3.6×10¹⁴ cations/cm²", "family": "thinner and thicker dipole layers between amorphous silica and largely crystalline hafnia", "design": {"dopant": "Ba", "codopant": null, "share": 50, "cations": 4}, "added_cations_1e14_per_cm2": {"Ba": 3.63}, "method": "Learned potentials made this structure. NEP89 quenched the two films, and PET-MAD relaxed them, and then, with every mass set to 25 u, melted the middle of the stack at 5000 K, held it at 3200 K for 4.5 ps, cooled it to 1400 K in 9 ps and then to 100 K, and relaxed it. r²SCAN at 500 eV (PAW, Γ point, dipole correction) then relaxed it for up to 12 steps, towards 0.12 eV/Å. Atoms tagged 0 stayed where the potentials put them, and those tagged 2 moved as one body. The undoped stacks' and crystalline oxides' values were calculated beforehand in the DFT code, with the same PAW files. A threshold shift is the vacuum step of a blank, which is the same stack with a layer of HfO₂, less this stack's. The blank's layer has as many cations as this one. What HSE06 adds to the blank is taken from a blank with eight. No cell was tested for whether bonds still join the silica to the hafnia.", "check_against_measurements": "At this dose the method failed its check. With La, Al and Y, mean shifts from the blank were 0.165 V off, where predicting no shift gives 0.166, though the three came out in the measured order. From the stack with no layer, which wasn't the check's zero, they were 0.05 V off. The measured values were interpolated or scaled from other doses, and the other elements and quantities are unchecked at this one. No measured shift was compared for Ba.", "limits": "There is no silicon channel, gate metal or fixed charge, and the layer was put at the interface by hand. The potentials have no explicit long-range electrostatics. PET-MAD's energies favour large dipoles more than r²SCAN's do, so it probably exaggerates differences between layers. The slab's free faces can set its gap. The melt's height is fixed by an assumed volume for each oxide, which the added thickness mostly repeats.", "note": "This is one small glass. Its step scatters from glass to glass by 0.6 to 1.2 V, depending on the layer, so only the mean of many is a prediction. A state's shares are as the DFT code divides it among the atoms, and another division would give other shares.", "zero_of_the_shifts": "The blank only adds HfO₂ to HfO₂, which should shift nothing, yet its vacuum step lies 0.21 ± 0.05 V from that of the stack with no layer, for an unknown cause. So the zero of these shifts is unsure by about that much, and those from the blank were mostly more negative than the measured ones.", "threshold_shift_of_all_cells_V": {"mean": -0.871, "standard_error": 0.087, "cells": 127, "mean_from_the_stack_with_no_layer": -0.658}, "r2SCAN": {"vacuum_step_hafnia_less_silica_eV": -0.077, "slab_gap_eV": 4.307, "highest_filled_state_shares": {"O": 0.95, "Si": 0.01, "Hf": 0.03, "Ba": 0.01}, "lowest_empty_state_shares": {"O": 0.69, "Si": 0.25, "Hf": 0.03, "Ba": 0.02}, "threshold_shift_V": -0.214, "largest_force_left_eV_per_angstrom": 0.118, "dopants": {"Ba": {"effective_coordination_number": 5.57, "oxygen_bond_angstrom": 2.748, "share_of_its_oxygens_on_Si": 0.38, "share_of_its_oxygens_on_Hf": 0.71}}, "Si_O_Si_bridges": 45, "oxygens_on_one_Si": 5, "O_O_bonds": 0}, "structure_from_the_learned_potentials": {"cell_angstrom": [10.5, 10.5, 28.0], "elements": "O O O O Si O O Si O Si O Si O O O O O Si Si O O Si Si Si O Si O O O Si O O O Si Si O O O Si O Si O O Si O Si O O Si O O O O O Si O O O O O O Si O Si Si O O O Si O O Si O O Hf O O O O O Hf O Hf Hf O O O Hf Hf O Hf Hf O O Hf Hf O O O O O O O O O Hf O O Hf Hf O O O O O O O Hf O O O Hf Hf Hf O Hf Hf O O O Hf O O O Hf O O O Hf O Hf O Hf O Ba O Ba Ba O O Ba O", "tags": "11101010110011101010101001111111010100000111000000000001100111001111000111221212221211212222211111112212122121221211212111211122221221122111212211111111", "positions_angstrom": [[3.571, 5.865, 11.609], [7.705, 7.85, 9.915], [9.309, 1.879, 12.193], [5.884, 2.443, 5.482], [10.435, 2.317, 11.168], [0.564, 1.267, 5.397], [5.893, 3.206, 10.924], [8.22, 1.629, 8.282], [9.165, 5.943, 9.037], [4.924, 6.746, 11.601], [4.979, 0.571, 7.247], [3.121, 4.092, 7.665], [6.558, 1.4, 12.299], [0.459, 9.48, 9.681], [9.103, 6.166, 11.558], [8.508, 2.124, 5.242], [6.5, 9.309, 14.459], [9.2, 8.319, 5.859], [1.562, 9.172, 8.69], [8.0, 7.351, 5.253], [5.682, 0.742, 9.926], [5.835, 0.018, 8.5], [6.45, 7.898, 13.774], [1.862, 1.843, 8.759], [3.276, 1.653, 5.613], [4.369, 8.145, 8.825], [8.079, 1.944, 9.868], [3.2, 4.98, 9.042], [10.091, 3.92, 10.821], [2.543, 5.219, 10.509], [6.412, 6.059, 11.428], [1.094, 5.955, 10.351], [7.012, 6.582, 7.53], [10.003, 5.471, 10.361], [3.934, 6.487, 6.152], [3.133, 9.159, 9.06], [9.583, 1.3, 7.479], [5.411, 6.386, 5.457], [4.66, 1.943, 6.432], [0.157, 7.94, 5.21], [6.974, 6.236, 5.929], [7.615, 8.053, 12.57], [3.045, 1.725, 9.855], [5.461, 2.683, 12.436], [1.915, 0.639, 7.668], [9.534, 1.0, 5.875], [1.792, 3.168, 7.797], [2.84, 7.321, 5.292], [8.152, 7.243, 8.49], [7.395, 0.229, 8.094], [2.162, 9.77, 5.406], [4.149, 7.168, 7.593], [7.429, 4.682, 5.61], [3.195, 5.057, 6.377], [1.643, 8.293, 5.79], [1.309, 1.782, 12.006], [4.705, 7.576, 10.259], [9.048, 9.944, 5.608], [7.467, 2.858, 7.524], [5.025, 7.578, 12.978], [3.951, 2.049, 12.369], [6.688, 1.776, 10.687], [4.41, 3.12, 7.521], [1.981, 0.748, 6.022], [2.707, 2.253, 11.374], [0.48, 1.883, 9.64], [5.685, 8.951, 8.435], [2.371, 3.822, 11.258], [7.337, 3.072, 5.916], [9.196, 7.953, 7.462], [1.437, 8.235, 7.386], [7.745, 7.027, 11.338], [1.823, 3.772, 16.96], [9.666, 6.509, 17.694], [2.214, 0.62, 22.362], [0.462, 7.018, 22.786], [5.919, 3.102, 16.997], [2.218, 9.866, 20.778], [6.373, 0.447, 17.765], [5.715, 9.874, 20.774], [9.213, 0.621, 22.36], [5.715, 7.347, 20.975], [7.839, 7.074, 16.494], [5.714, 0.624, 22.359], [2.383, 6.687, 15.435], [7.768, 1.766, 15.4], [5.714, 2.097, 20.969], [7.635, 2.03, 17.309], [7.466, 8.46, 21.258], [7.465, 4.578, 22.731], [5.714, 5.873, 22.363], [0.466, 3.206, 21.26], [3.966, 4.577, 22.735], [1.756, 0.828, 17.905], [9.319, 9.515, 18.383], [0.43, 2.331, 17.414], [5.689, 7.923, 17.07], [2.142, 6.824, 18.093], [0.786, 9.036, 14.58], [2.92, 1.293, 14.958], [0.465, 4.576, 22.732], [9.215, 7.342, 20.966], [0.419, 8.677, 19.295], [7.468, 7.02, 22.785], [7.596, 8.576, 19.154], [7.465, 3.21, 21.258], [2.215, 7.339, 20.972], [9.322, 0.994, 18.134], [3.963, 8.458, 21.262], [9.068, 4.858, 18.608], [7.465, 9.828, 22.733], [0.463, 9.826, 22.729], [7.495, 3.371, 19.124], [2.215, 2.089, 20.971], [3.092, 9.279, 16.682], [3.952, 8.695, 19.1], [3.962, 7.019, 22.79], [5.686, 4.339, 18.461], [9.216, 2.092, 20.971], [4.222, 5.415, 17.474], [3.895, 3.56, 19.174], [2.375, 4.794, 18.571], [3.964, 3.21, 21.26], [3.671, 7.272, 16.858], [9.422, 6.641, 15.177], [2.093, 9.47, 18.557], [2.214, 5.87, 22.364], [5.714, 4.625, 20.776], [3.964, 1.769, 22.786], [3.966, 9.827, 22.735], [1.645, 0.032, 15.654], [7.464, 1.771, 22.784], [9.212, 9.87, 20.775], [0.218, 1.438, 15.664], [5.852, 9.263, 18.544], [9.216, 4.619, 20.774], [0.464, 1.767, 22.79], [0.453, 3.77, 19.094], [0.544, 7.498, 15.877], [8.451, 8.924, 16.678], [9.214, 5.872, 22.358], [9.195, 3.538, 17.074], [0.466, 8.455, 21.257], [2.217, 4.618, 20.779], [8.914, 10.419, 13.902], [7.224, 5.667, 17.916], [5.278, 0.729, 15.285], [3.152, 3.915, 14.785], [0.529, 9.2, 17.074], [6.78, 6.652, 14.767], [8.278, 3.971, 14.089], [5.625, 3.542, 13.736]]}, "structure_after_r2SCAN": {"cell_angstrom": [10.5, 10.5, 28.0], "elements": "O O O O Si O O Si O Si O Si O O O O O Si Si O O Si Si Si O Si O O O Si O O O Si Si O O O Si O Si O O Si O Si O O Si O O O O O Si O O O O O O Si O Si Si O O O Si O O Si O O Hf O O O O O Hf O Hf Hf O O O Hf Hf O Hf Hf O O Hf Hf O O O O O O O O O Hf O O Hf Hf O O O O O O O Hf O O O Hf Hf Hf O Hf Hf O O O Hf O O O Hf O O O Hf O Hf O Hf O Ba O Ba Ba O O Ba O", "tags": "11101010110011101010101001111111010100000111000000000001100111001111000111221212221211212222211111112212122121221211212111211122221221122111212211111111", "positions_angstrom": [[3.604, 5.82, 11.6], [7.7, 7.89, 9.89], [9.27, 1.914, 12.078], [5.884, 2.443, 5.482], [10.444, 2.365, 11.142], [0.564, 1.267, 5.397], [5.773, 3.279, 10.76], [8.22, 1.629, 8.282], [9.17, 5.974, 9.05], [4.963, 6.694, 11.599], [4.979, 0.571, 7.247], [3.121, 4.092, 7.665], [6.517, 1.636, 12.29], [0.39, 9.456, 9.665], [9.152, 6.286, 11.564], [8.508, 2.124, 5.242], [6.456, 9.347, 14.542], [9.2, 8.319, 5.859], [1.528, 9.108, 8.734], [8.0, 7.351, 5.253], [5.689, 0.741, 9.931], [5.835, 0.018, 8.5], [6.432, 7.977, 13.74], [1.862, 1.843, 8.759], [3.276, 1.653, 5.613], [4.357, 8.117, 8.847], [8.025, 2.005, 9.84], [3.207, 5.013, 9.013], [10.109, 3.983, 10.8], [2.553, 5.231, 10.487], [6.482, 6.064, 11.444], [1.124, 6.017, 10.345], [7.012, 6.582, 7.53], [10.03, 5.531, 10.373], [3.934, 6.487, 6.152], [3.084, 9.069, 9.144], [9.583, 1.3, 7.479], [5.411, 6.386, 5.457], [4.66, 1.943, 6.432], [0.157, 7.94, 5.21], [6.974, 6.236, 5.929], [7.547, 8.154, 12.519], [3.028, 1.696, 9.862], [5.386, 2.913, 12.33], [1.915, 0.639, 7.668], [9.534, 1.0, 5.875], [1.792, 3.168, 7.797], [2.84, 7.321, 5.292], [8.152, 7.243, 8.49], [7.395, 0.229, 8.094], [2.162, 9.77, 5.406], [4.149, 7.168, 7.593], [7.429, 4.682, 5.61], [3.195, 5.057, 6.377], [1.643, 8.293, 5.79], [1.291, 1.803, 11.997], [4.754, 7.493, 10.236], [9.048, 9.944, 5.608], [7.467, 2.858, 7.524], [5.025, 7.569, 12.961], [3.959, 2.1, 12.344], [6.628, 1.871, 10.648], [4.41, 3.12, 7.521], [1.981, 0.748, 6.022], [2.69, 2.271, 11.381], [0.467, 1.905, 9.616], [5.644, 8.962, 8.453], [2.328, 3.815, 11.149], [7.337, 3.072, 5.916], [9.196, 7.953, 7.462], [1.437, 8.235, 7.386], [7.762, 7.102, 11.324], [1.46, 4.911, 16.93], [9.216, 7.592, 17.528], [1.78, 1.842, 22.346], [0.027, 8.241, 22.77], [5.522, 4.363, 16.948], [1.783, 11.089, 20.761], [5.784, 1.62, 17.753], [5.28, 11.096, 20.758], [8.779, 1.844, 22.344], [5.28, 8.569, 20.959], [7.516, 8.228, 16.396], [5.28, 1.846, 22.342], [2.21, 7.915, 15.375], [7.281, 2.538, 15.459], [5.28, 3.319, 20.952], [7.106, 3.099, 17.286], [7.031, 9.683, 21.242], [7.03, 5.801, 22.715], [5.279, 7.096, 22.346], [0.031, 4.429, 21.244], [3.531, 5.8, 22.718], [1.321, 2.039, 17.872], [8.88, 10.725, 18.368], [-0.009, 3.525, 17.342], [5.265, 9.153, 17.016], [1.606, 7.957, 17.961], [0.727, 10.229, 14.596], [2.927, 2.307, 15.071], [0.03, 5.799, 22.715], [8.78, 8.564, 20.949], [-0.014, 9.865, 19.263], [7.033, 8.243, 22.768], [7.163, 9.802, 19.171], [7.031, 4.433, 21.241], [1.78, 8.562, 20.955], [8.872, 2.19, 18.087], [3.529, 9.681, 21.245], [8.609, 5.984, 18.54], [7.03, 11.051, 22.716], [0.028, 11.048, 22.712], [7.068, 4.535, 19.103], [1.78, 3.312, 20.954], [2.67, 10.44, 16.735], [3.502, 9.824, 19.091], [3.528, 8.242, 22.774], [5.299, 5.551, 18.492], [8.781, 3.315, 20.954], [3.821, 6.601, 17.524], [3.48, 4.746, 19.155], [1.933, 5.95, 18.536], [3.529, 4.432, 21.243], [3.293, 8.441, 16.904], [9.157, 8.306, 15.07], [1.652, 10.693, 18.557], [1.779, 7.092, 22.347], [5.279, 5.847, 20.76], [3.529, 2.992, 22.77], [3.531, 11.05, 22.719], [1.403, 1.291, 15.648], [7.029, 2.993, 22.767], [8.777, 11.092, 20.758], [-0.038, 2.721, 15.54], [5.408, 10.424, 18.57], [8.781, 5.841, 20.757], [0.03, 2.99, 22.773], [0.007, 4.959, 19.032], [0.362, 8.723, 15.916], [7.91, 10.146, 16.742], [8.78, 7.095, 22.341], [8.707, 4.651, 16.984], [0.031, 9.678, 21.241], [1.782, 5.841, 20.762], [8.719, 10.864, 13.97], [6.799, 6.891, 17.947], [5.106, 0.999, 15.134], [3.544, 4.805, 15.187], [0.081, 10.434, 17.026], [6.795, 6.856, 14.854], [8.134, 4.5, 14.143], [5.536, 3.959, 13.48]]}, "run_times": ["melt and quench of 2 cells with the learned potential PET-MAD, 64 runs (152 atoms): 2,449 to 5,325 s each on 4 vCPUs (AMD EPYC, Intel Xeon).", "r²SCAN relaxation, 127 runs (152 atoms): 85 to 1,193 s each on 16 vCPUs (AMD EPYC, Intel Xeon).", "HSE06 single point, 4 runs (152 atoms): 328 to 542 s each on 16 vCPUs (AMD EPYC)."]}